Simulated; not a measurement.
{"formula": "CaMgSi2O6", "space_group": "C2/c", "property": "relaxed structure and ground state", "method": {"name": "PBE", "program": "dft", "in_general": "The crystal is relaxed with density functional theory in a plane-wave PAW code, using PBE, a GGA functional, with spin. DFT starts from a learned potential's guess (PET-MAD or PET-OMat) where that lies near the starting structure, and from the starting structure too where the guess goes far. A few collinear magnetic orders are tried wherever a moment survives, and the relaxation keeps the starting symmetry unless such an order lowers it. All this is at 0 K, for perfectly ordered crystals, without zero-point energy, spin–orbit coupling, a Hubbard U or long-range dispersion forces."}, "values": {"volume_Å3_per_atom": 11.4, "density_g_per_cm3": 3.15, "formation_energy_eV_per_atom": -2.913, "band_gap_eV": 4.98, "least_direct_gap_eV": 4.98, "magnetic_order": "none"}, "structure": {"cell": {"a": 9.888, "b": 9.025, "c": 5.329, "beta": 106.43}, "sites": [["Ca", "4e", 0, 0.2009, 0.25], ["Mg", "4e", 0, 0.5927, 0.25], ["Si", "8f", 0.2138, 0.0932, 0.7671], ["O", "8f", 0.1155, 0.4119, 0.1428], ["O", "8f", 0.1372, 0.249, 0.679], ["O", "8f", 0.1501, 0.0156, -0.0018]], "relaxed_in": "PBE", "starting_structure": "a measured one from the Crystallography Open Database", "before_relaxation": {"space_group": "C2/c", "cell": {"a": 9.74, "b": 8.917, "c": 5.25, "beta": 105.87}, "sites": [["Ca", "4e", 0, 0.1985, 0.25], ["Mg", "4e", 0, 0.5919, 0.25], ["Si", "8f", 0.2138, 0.0932, 0.7706], ["O", "8f", 0.1155, 0.4131, 0.1419], ["O", "8f", 0.1391, 0.2502, 0.6822], ["O", "8f", 0.1493, 0.0174, 0.0046]]}}, "measured": ["Measured at an unlisted temperature: a = 9.740 Å, b = 8.917 Å, c = 5.250 Å and β = 105.87° (Thompson and Downs, American Mineralogist, 2007; COD 1000007). The relaxed volume is 4.0% larger. In the measured cell, the relaxed fractional coordinates put every atom within 0.04 Å of its measured place."], "notes_on_the_results": {"notes": ["Relaxed CaMgSi₂O₆: space group C2/c, 20 atoms in the primitive cell, 11.40 Å³ per atom, 3.15 g/cm³", "Neighbours: Ca has 8 O at 2.35 to 2.82 Å. Mg has 6 O (4 at 2.08 and 2 at 2.16 Å) [MgO₆ octahedron, angles 82 to 94°]. Si has 4 O at 1.60 to 1.70 Å [SiO₄ tetrahedron, angles 103 to 119°]. O1 has 1 Si at 1.62 Å, 2 Mg at 2.08 and 2.16 Å and 1 Ca at 2.37 Å. O2 has 1 Si at 1.60 Å, 1 Mg at 2.08 Å and 1 Ca at 2.35 Å. O3 has 2 Si at 1.69 and 1.70 Å (137° apart) and 2 Ca at 2.58 and 2.82 Å. The shortest Ca–Si distance is 3.12 Å, Mg–Mg 3.15 Å, Si–Si 3.15 Å, Mg–Si 3.24 Å and Ca–Mg 3.25 Å.", "Formation energy: −2.913 eV per atom, from fcc Ca (space group Fm-3m), hcp Mg (space group P6_3/mmc), Si (space group Fd-3m) and O₂ molecules.", "Magnetism: no moments survive from a start with parallel spins.", "Band gap (PBE): 4.98 eV, direct, at Γ."]}, "run_times": {"this_calculation": ["PBE single point, 2 runs (20 atoms): 14 s (168 k-points) and 18 s (45 k-points, spin-polarised) on 4 vCPUs (AMD EPYC).", "PBE relaxation (20 atoms, 45 k-points, 7 steps): 41 s on 4 vCPUs (AMD EPYC).", "PBE single point with band energies (20 atoms, 45 k-points, bands at 96 k-points): 5 s on 16 vCPUs (AMD EPYC).", "PBE single point with band energies (20 atoms, 45 k-points, bands at 5 k-points): 8 s on 4 vCPUs (Intel Xeon).", "Together these used 6.7 vCPU-minutes."]}}